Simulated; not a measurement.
{"formula": "Na2PtSe3", "space_group": "C2/m", "property": "Bader charges", "method": {"name": "r²SCAN, with Bader's analysis of the density", "program": "our DFT code", "known_error": "In our tests on over 100 crystals, our DFT code's and VASP's mean charges of an element differed by 0.01 e in the median, and by about 0.3 e at most, in perchlorates, where our DFT code's match a calculation with all the electrons."}, "notes": ["Sites are numbered by element in the order of the structure's list, and are given only where an element's atoms differ by 0.05 e or more.", "A Bader charge is not an oxidation state: in a salt it's usually smaller, and in an alloy it also counts how the atoms share the space.", "Our own script averages the atoms' charges, and gives any maximum of the density on a bond between two like atoms of a non-metal or metalloid to those atoms.", "The values leave out spin–orbit coupling."], "values": {"mean_charges_e": {"Na": 0.84, "Pt": 0.25, "Se": -0.64}, "charges_of_unlike_sites_e": {"Se1": -0.68, "Se2": -0.62}, "mean_basin_volumes_Å3": {"Na": 9.6, "Pt": 18.0, "Se": 31.9}}, "structure": {"cell": {"a": 6.722, "b": 11.66, "c": 7.162, "beta": 108.56}, "sites": [["Na", "2a", 0, 0, 0], ["Na", "2d", 0, 0.5, 0.5], ["Na", "4g", 0, 0.3441, 0], ["Pt", "4h", 0, 0.1672, 0.5], ["Se", "4i", 0.1996, 0, 0.7049], ["Se", "8j", 0.2451, 0.1863, 0.2947]], "relaxed_in": "r²SCAN", "starting_structure": "a calculated one from the Open Quantum Materials Database"}, "ground_state": {"method": "r²SCAN", "program": "our DFT code", "energy_above_hull_meV_per_atom": 30, "magnetic_order": "none"}, "notes_on_the_results": {"notes": ["The remaining notes are on the crystal's structure and ground state.", "At its size, the gap in r²SCAN is typically 20 to 40% too narrow, by our tests, and can be under half the real one."]}, "run_times": {"this_property": ["Our DFT code, r²SCAN single point with Bader charges (12 atoms, 160 k-points): 17 s on 4 vCPUs (AMD EPYC)."]}}